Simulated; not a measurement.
{"formula": "Na3CdIn3Cl8", "space_group": "R-3m", "property": "refractive index and optical absorption", "method": {"name": "r²SCAN+rVV10 by independent particles, moved to HSE06's gap, without excitons, local fields, phonons or spin–orbit coupling", "program": "dft", "known_error": "In our tests on 54 crystals with direct gaps over 1.2 eV, it missed the refractive index measured below the gap by 3% on average, while Abbe numbers were about a quarter too high, and absorption near the edge was often only half the measured."}, "notes": ["The onsets share the error of HSE06's gap. In our tests on 31 oxides and halides of Zn, Cd, Ga, In, Ge, Sn or Sb, HSE06's gap was nearly always narrower than the measured one, by 0.55 eV on average.", "Coordinates of k are in the reciprocal axes of the conventional cell.", "The remaining notes are on the crystal's structure and ground state.", "The gap of a halide in r²SCAN+rVV10 is typically 25 to 35% too narrow, by our tests."], "structure": {"cell": {"a": 7.965, "c": 22.285}, "sites": [["Na", "9d", 0.5, 0, 0.5], ["Cd", "3b", 0, 0, 0.5], ["In", "9e", 0.5, 0, 0], ["Cl", "6c", 0, 0, 0.236], ["Cl", "18h", 0.1586, 0.8414, 0.5671]], "relaxed_in": "r²SCAN+rVV10", "starting_structure": "a calculated one from the Alexandria database"}, "values": {"refractive_index_at_long_wavelengths": 1.91, "electronic_permittivity": 3.67, "refractive_index_at_589_nm": 1.99, "refractive_index_at_589_nm_by_polarisation": {"across c": 1.99, "along c": 2.0}, "birefringence_at_long_wavelengths": 0.033, "birefringence_at_589_nm": 0.015, "abbe_number": 15, "onset_of_direct_absorption_at_1_per_μm_eV": 3.61, "onset_above_band_gap_eV": 0.52, "onset_of_direct_absorption_at_10_per_μm_eV": 3.67, "direct_absorption_at_589_nm_per_μm": 0, "efficiency_of_an_ideal_solar_cell_0.5_μm_thick_by_direct_absorption_percent": 0.7}, "ground_state": {"method": "r²SCAN+rVV10", "program": "dft", "energy_above_hull_meV_per_atom": 50, "magnetic_order": "none"}, "notes_on_the_results": {"notes": ["Every transition is moved up by 0.54 eV, which makes the least direct gap 3.54 eV, as in HSE06. The band gap in HSE06 is 3.10 eV, and without phonons nothing is absorbed between the two.", "The transition across r²SCAN+rVV10's least direct gap, at the zone-boundary point k = (0, 0, 1.5), is forbidden or nearly so: its Kane energy 2|p|²/m is under 0.01 eV. The first transition at that point whose mean Kane energy is 1 eV or more lies 0.12 eV higher.", "Some polarisation reaches 1 per μm at 3.61 eV, and at 4.20 eV all of them do, a spread of 0.60 eV. By axis, it is first reached at 3.61 eV across c and 4.20 eV along c.", "Up to 11 eV, the mean ε₂, smoothed by 0.1 eV, has 5 peaks, of which the lowest in energy and the most prominent are 2.2 at 3.9 eV, 2.9 at 4.4 eV, 5.9 at 6.1 eV and 3.8 at 8.1 eV.", "Sunlight (AM1.5G) offers 1.4 mA/cm² above the band gap of 3.10 eV, of which a film 500 nm thick on a mirror, with no reflection at its front, absorbs 0.3 by direct transitions. With only the radiative loss of a perfect absorber with that gap, a film's efficiency would be 0.7%. With so indirect a gap a real film also absorbs with a phonon's help, as silicon does, and could be far more efficient."]}, "run_times": {"this_property": ["HSE06 single point with band energies (15 atoms, 25 k-points, bands at 4 k-points): 33 s on 16 vCPUs (Intel Xeon).", "r²SCAN+rVV10 single point with independent-particle optics (15 atoms, 50 k-points, 144 bands, k·p interpolation between the k-points): 86 s on 4 vCPUs (Intel Xeon).", "r²SCAN+rVV10 single point with independent-particle optics (15 atoms, 50 k-points, 1 k-point for the optics, 32 empty bands): 48 s on 4 vCPUs (Intel Xeon).", "Together these used 18 vCPU-minutes."]}}